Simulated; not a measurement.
{"formula": "Na2Cu(SO4)2·6H2O", "space_group": "P2_1/c", "property": "effective masses", "method": {"name": "r²SCAN without spin–orbit coupling or phonons, as the bare bands' conductivity masses, averaged over each edge's carriers at 300 K", "program": "The DFT code and BoltzTraP2 26.3.1"}, "notes": ["A carrier's mass is the harmonic mean over directions.", "The distance to the next band is the least at one k-point, among the states within 0.1 eV of the edge.", "A density-of-states mass is that of one band with both spins which would hold as many carriers.", "The moments are held in their order, which a real crystal may have lost at 300 K. Another order, even of nearly the same energy, can halve or double a heavy mass.", "Values are capped at 50 mₑ. A heavier mass is only rough, and the interpolation's noise can make it far too light.", "The remaining notes are on the crystal's structure and ground state.", "r²SCAN can choose the wrong magnetic order, or give one to a crystal that really has none."], "caution": "Some of these results are doubtful; see the notes after them.", "values": {"electron_mass_mₑ": "over 50", "electron_masses_by_direction_mₑ": {"along a": "over 50", "along b": "over 50", "normal to the ab plane": "over 50"}, "electron_density_of_states_mass_mₑ": 21, "effective_density_of_conduction_states_at_300_K_per_cm3": 2.4e+21, "conduction_bottom_at": "Γ", "distance_to_the_next_conduction_band_of_its_spin_eV": 0.0, "distance_to_the_conduction_bottom_of_the_other_spin_eV": 3.0, "hole_mass_mₑ": "over 50", "hole_masses_by_direction_mₑ": {"along b": 50, "at 2° from c": "over 50", "at 2° from the normal to the bc plane": "over 50"}, "hole_density_of_states_mass_mₑ": 14, "effective_density_of_valence_states_at_300_K_per_cm3": 1.3e+21, "valence_top_at": "Γ", "distance_to_the_next_valence_band_of_its_spin_eV": 0.0, "distance_to_the_valence_top_of_the_other_spin_eV": 0.65}, "structure": {"cell": {"a": 5.815, "b": 12.232, "c": 8.727, "beta": 105.58}, "sites": [["Na", "4e", 0.3515, 0.1398, 0.662], ["Cu", "2a", 0, 0, 0], ["H", "4e", 0.0571, 0.2068, 0.8672], ["H", "4e", 0.0686, 0.6297, 0.7698], ["H", "4e", 0.0995, 0.1068, 0.2676], ["H", "4e", 0.3197, 0.646, 0.5405], ["H", "4e", 0.336, 0.074, 0.2228], ["H", "4e", 0.3346, 0.5649, 0.3981], ["S", "4e", 0.2635, 0.64, 0.0868], ["O", "4e", 0.0017, 0.6514, 0.0666], ["O", "4e", 0.0757, 0.1365, 0.8193], ["O", "4e", 0.1686, 0.0963, 0.1776], ["O", "4e", 0.31, 0.6115, 0.9341], ["O", "4e", 0.3024, 0.569, 0.5031], ["O", "4e", 0.3584, 0.5521, 0.2057], ["O", "4e", 0.3855, 0.7435, 0.1488]], "relaxed_in": "r²SCAN", "starting_structure": "a calculated one from the Materials Project"}, "ground_state": {"method": "r²SCAN", "program": "dft", "energy_above_hull_meV_per_atom": 5, "magnetic_order": "ferromagnetic", "kind_of_order_is_decided_in_this_method": false}, "notes_on_the_results": {"notes": ["Electrons, whose edge lies at Γ: 380 mₑ along a, 2300 along b and 2700 normal to the ab plane, with a harmonic mean of 870. Their density-of-states mass, that of one band with both spins which would hold as many carriers as all their valleys do, is 20.8 mₑ. At the edge's own wavevector, the next band of its spin lies 0.01 eV higher. Among the states within 0.1 eV of the edge, that vertical distance falls to zero. The other spin's edge lies about 3.00 eV higher.", "Holes, whose edge lies at Γ: 49.6 mₑ along b, 86 at 2° from c and 990 at 2° from the normal to the bc plane, with a harmonic mean of 91. Their density-of-states mass, that of one band with both spins which would hold as many carriers as all their valleys do, is 13.8 mₑ. At the edge's own wavevector, the next band of its spin lies 0.04 eV lower. Among the states within 0.1 eV of the edge, that vertical distance falls to zero. The other spin's edge lies about 0.65 eV lower.", "The gap of these bands, 1.65 eV, is well under HSE06's, 4.72, but HSE06 can overstate the gaps of such compounds, so either may be the nearer.", "The remaining notes are on the crystal's structure and ground state.", "The crystal's relaxation moved far from the starting structure.", "The magnetic order is undecided, since the lowest states are too close to rank with confidence.", "Without a U, the gap in r²SCAN of a compound with moments on an open d shell can be several times too narrow."], "on_the_method": {"known_error": "We have no test on magnets or on bands as narrow as its electrons' and holes', whose masses depend strongly on the functional, and whose real carriers often hop as small polarons."}}, "run_times": {"this_property": ["r²SCAN single point with band energies, 4 runs (62 atoms, 84 k-points, spin-polarised): from 38 s (bands at 38 k-points) to 3.4 min (bands at 320 k-points) on 16 vCPUs, summing to 7.2 min.", "BoltzTraP2, band interpolation and Boltzmann transport (62 atoms, 4 bands, 38 irreducible k-points): 3 s on 4 vCPUs (AMD EPYC).", "Together these used 1.9 vCPU-hours."]}}